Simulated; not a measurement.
{"formula": "V4GeC2Sb", "space_group": "P-6m2", "property": "relaxed structure and formation energy", "method": {"name": "r²SCAN", "program": "dft", "known_error": "On magnetic metals in our tests, it missed measured formation enthalpies by 0.08 eV per atom and volumes by 2% on average. Its competing phases and elements may have used any of our builds. Put on one zero, their energies agreed within 0.13 meV per atom in nine of ten, but about one magnetic run in fifty ended in another state."}, "notes": ["A learned potential took the relaxation's first steps, and DFT finished it. No distortion of lower symmetry was looked for, except any that an order of spins or orbitals brings, so the crystal may be unstable against one.", "The values with spin–orbit coupling rest on a further run, with no atom moved and the spins started along c. All the others leave it out.", "The hull is built from a list of measured and predicted phases of these elements, in the same method. Most of those were relaxed by a learned potential and then loosely by DFT, which in a few left the potential's cell as it was.", "In our tests the cohesive energies of 22 transition metals missed by 0.4 eV per atom on average, and a compound carries its elements' errors in proportion.", "The states at the Fermi level are averaged over about 0.1 eV.", "A label such as V1 counts that element's sites, in the structure's order.", "Our list of phases has no other structure of this formula, so none was compared.", "r²SCAN can give a metal moments that are too large, or that the real one lacks, and can choose the wrong order."], "caution": "Some of these results are doubtful; see the notes after them.", "values": {"formation_energy_eV_per_atom": -0.428, "energy_above_hull_meV_per_atom": 86, "cohesive_energy_eV_per_atom": 5.47, "band_gap_eV": 0.0, "states_at_fermi_level_per_eV_per_atom": 0.46, "unenhanced_sommerfeld_coefficient_mJ_per_K2_per_mol_of_atoms": 1.07, "density_g_per_cm3": 6.91, "volume_Å3_per_atom": 12.68, "magnetic_order": "ferromagnetic", "kind_of_order_is_decided_in_this_method": false, "net_moment_μB_per_formula_unit": 1.01, "formation_energy_with_spin_orbit_eV_per_atom": -0.427, "band_gap_with_spin_orbit_eV": 0.0, "states_at_fermi_level_with_spin_orbit_per_eV_per_atom": 0.45, "dimensions_of_bonding": 3, "is_polar": false, "nearest_neighbours_Å": {"V–C": 2.04, "V–Ge": 2.61, "V–Sb": 2.83}, "neighbours": {"V1": "3 C at 2.04 Å, 9 V (3 at 2.70 and 6 at 3.09 Å) and 3 Sb at 2.83 Å", "V2": "3 C at 2.06 Å, 3 Ge at 2.61 Å and 9 V (3 at 2.70 and 6 at 3.09 Å)", "Ge": "6 V at 2.61 Å and 6 Ge at 3.09 Å", "C": "6 V (3 at 2.04 and 3 at 2.06 Å) [CV₆ octahedron, angles 82 to 98°]", "Sb": "6 V at 2.83 Å and 6 Sb at 3.09 Å [anticuboctahedron]"}, "lowest_mixture_of_other_formulas": [{"formula": "V6C5", "space_group": "P3_112", "share_of_atoms": 0.504, "formation_energy_eV_per_atom": -0.662, "structure_is_from": "the Materials Project"}, {"formula": "V10Ge6C", "space_group": "P-31m", "share_of_atoms": 0.354, "formation_energy_eV_per_atom": -0.481, "structure_is_by_analogy": true}, {"formula": "Sb", "share_of_atoms": 0.103}, {"formula": "V3Sb4", "space_group": "C2/m", "share_of_atoms": 0.039, "formation_energy_eV_per_atom": -0.247, "structure_is_from": "Alexandria"}], "energy_above_that_mixture_meV_per_atom": 86}, "structure": {"cell": {"a": 3.091, "c": 12.264}, "sites": [["V", "2g", 0, 0, 0.321], ["V", "2h", "1/3", "2/3", 0.1556], ["Ge", "1a", 0, 0, 0], ["C", "2i", "2/3", "1/3", 0.2401], ["Sb", "1d", "1/3", "2/3", 0.5]], "relaxed_in": "r²SCAN", "before_relaxation": {"source": "a calculated one from the Open Quantum Materials Database", "space_group": "P-6m2", "cell": {"a": 3.091, "c": 12.355}, "sites": [["V", "2g", 0, 0, 0.3238], ["V", "2h", "1/3", "2/3", 0.1587], ["Ge", "1a", 0, 0, 0], ["C", "2i", "2/3", "1/3", 0.2427], ["Sb", "1d", "1/3", "2/3", 0.5]]}}, "notes_on_the_results": {"notes": ["Through its 3 C, each V shares edges with 3 V, and corners with 9 V (V–C–V 97 to 179°). That count leaves out Ge and Sb.", "The formation energy is relative to bcc V, diamond Ge, graphite and rhombohedral Sb.", "The magnetic order is undecided, since the lowest states are too close to rank with confidence."]}, "run_times": {"relaxation_and_ground_state": ["The learned potential PET-OMat, first guess at the structure, which DFT may not use (8 atoms): 11 s on 4 vCPUs (Intel Xeon).", "r²SCAN single point, 14 runs: from 6 s (8 atoms, 363 k-points, light settings) to 30 s (8 atoms, 1,024 k-points, spin-polarised) on 4 vCPUs, summing to 3.8 min.", "r²SCAN single point, 12 runs (spin-polarised): from 10 s (16 atoms, 216 k-points, light settings) to 2.3 min (32 atoms, 256 k-points) on 16 vCPUs (AMD EPYC), summing to 5.3 min.", "r²SCAN relaxation, 4 runs (spin-polarised): from 13 s (8 atoms, 432 k-points, 6 steps) to 2.1 min (32 atoms, 256 k-points, 4 steps) on 16 vCPUs (AMD EPYC), summing to 3.4 min.", "r²SCAN single point, 2 runs (8 atoms, 363 k-points, spin-polarised, light settings): 97 s to 2.0 min each on 4 vCPUs.", "r²SCAN single point with band energies (8 atoms, 1,024 k-points, bands at 204 k-points, spin-polarised): 19 s on 16 vCPUs (AMD EPYC).", "r²SCAN single point with density of states (8 atoms, 300 k-points, 2,400-point k-mesh for the density of states, spin-polarised): 13 s on 16 vCPUs (AMD EPYC).", "r²SCAN+SOC single point with density of states (8 atoms, 300 k-points, 2,400-point k-mesh for the density of states): 27 s on 16 vCPUs (AMD EPYC).", "Together these used 3.1 vCPU-hours."]}}